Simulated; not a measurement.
{"formula": "Rh5Ir7", "space_group": "C2/m", "property": "relaxed structure and formation energy", "method": {"name": "r²SCAN", "program": "our DFT code", "known_error": "On alloys and other crystals with few anions or none in our tests, it missed measured formation enthalpies by 0.05 eV per atom and volumes by 1.5% on average. Its competing phases and elements may have used any of our builds. Put on one zero, their energies agreed within 0.13 meV per atom in nine of ten, but about one magnetic run in fifty ended in another state."}, "notes": ["A learned potential took the relaxation's first steps, and DFT finished it. No distortion of lower symmetry was looked for, except any that an order of spins or orbitals brings, so the crystal may be unstable against one.", "The values with spin–orbit coupling rest on a further run, with no atom moved. All the others leave it out. In our tests on six compounds, our DFT code and VASP differed by 0.01 eV per atom on average in the coupling's effect on the formation energy.", "The hull is built from a list of measured and predicted phases of these elements, in the same method. Most of those were relaxed by a learned potential and then loosely by DFT, which in a few left the potential's cell as it was.", "In our tests the cohesive energies of 22 transition metals missed by 0.4 eV per atom on average, and a compound carries its elements' errors in proportion.", "The states at the Fermi level are averaged over about 0.1 eV.", "A label such as Rh1 counts that element's sites, in the structure's order.", "The formation energy is relative to fcc Rh and fcc Ir.", "Our list of phases has no other structure of this formula, so none was compared."], "structure": {"cell": {"a": 14.072, "b": 2.707, "c": 9.991, "beta": 117.91}, "sites": [["Rh", "2a", 0, 0, 0], ["Rh", "4i", 0.166, 0, 0.4978], ["Rh", "4i", 0.3049, 0, 0.2501], ["Ir", "2d", 0, 0.5, 0.5], ["Ir", "4i", 0.0263, 0, 0.7496], ["Ir", "4i", 0.3324, 0, 0], ["Ir", "4i", 0.3617, 0, 0.7509]], "relaxed_in": "r²SCAN", "before_relaxation": {"source": "a calculated one from the Alexandria database", "space_group": "C2/m", "cell": {"a": 14.193, "b": 2.735, "c": 10.072, "beta": 117.91}, "sites": [["Rh", "2a", 0, 0, 0], ["Rh", "4i", 0.1657, 0, 0.4976], ["Rh", "4i", 0.3046, 0, 0.2498], ["Ir", "2d", 0, 0.5, 0.5], ["Ir", "4i", 0.0267, 0, 0.7497], ["Ir", "4i", 0.3323, 0, 0], ["Ir", "4i", 0.3624, 0, 0.751]]}}, "values": {"formation_energy_eV_per_atom": 0.004, "energy_above_hull_meV_per_atom": 32, "cohesive_energy_eV_per_atom": 6.42, "band_gap_eV": 0.0, "states_at_fermi_level_per_eV_per_atom": 1.06, "unenhanced_sommerfeld_coefficient_mJ_per_K2_per_mol_of_atoms": 2.5, "density_g_per_cm3": 18.37, "volume_Å3_per_atom": 14.01, "magnetic_order": "none", "formation_energy_with_spin_orbit_eV_per_atom": -0.007, "band_gap_with_spin_orbit_eV": 0.0, "states_at_fermi_level_with_spin_orbit_per_eV_per_atom": 1.06, "dimensions_of_bonding": 3, "is_polar": false, "nearest_neighbours_Å": {"Rh–Ir": 2.68, "Ir–Ir": 2.69}, "neighbours": {"Rh1": "10 Ir (2 at 2.69, 4 at 2.70 and 4 at 2.72 Å) and 2 Rh at 2.71 Å [cuboctahedron]", "Rh2": "6 Ir at 2.68 to 2.73 Å and 6 Rh (4 at 2.71 and 2 at 2.72 Å) [cuboctahedron]", "Rh3": "8 Ir (5 at 2.70, 1 at 2.71 and 2 at 2.73 Å) and 4 Rh (2 at 2.71 and 2 at 2.72 Å) [anticuboctahedron]", "Ir1": "6 Ir at 2.71 Å and 6 Rh at 2.71 Å [cuboctahedron]", "Ir2": "4 Rh (1 at 2.68, 1 at 2.69 and 2 at 2.73 Å) and 8 Ir (2 at 2.69, 4 at 2.71 and 2 at 2.72 Å) [anticuboctahedron]", "Ir3": "7 Ir (2 at 2.69, 3 at 2.71 and 2 at 2.72 Å) and 5 Rh (3 at 2.70 and 2 at 2.72 Å) [cuboctahedron]", "Ir4": "5 Ir (2 at 2.69 and 3 at 2.71 Å) and 7 Rh (2 at 2.69, 4 at 2.70 and 1 at 2.73 Å) [anticuboctahedron]"}, "lowest_mixture_of_other_formulas": [{"formula": "Rh4Ir5", "space_group": "I4/mmm", "share_of_atoms": 0.75, "formation_energy_eV_per_atom": -0.028, "structure_is_from": "OQMD"}, {"formula": "RhIr2", "space_group": "Immm", "share_of_atoms": 0.25, "formation_energy_eV_per_atom": -0.027, "structure_is_from": "Alexandria"}], "energy_above_that_mixture_meV_per_atom": 32}, "notes_on_the_results": {"notes": ["The relaxed crystal is itself among the listed phases, one from Alexandria.", "No lower state came from starting with parallel or opposed spins."]}, "run_times": {"relaxation_and_ground_state": ["The learned potential PET-MAD, first guess at the structure, which DFT may not use (12 atoms): 12 s on 4 vCPUs (AMD EPYC).", "Our DFT code, r²SCAN single point, 3 runs (12 atoms): from 21 s (225 k-points, light settings) to 42 s (60 k-points, spin-polarised) on 4 vCPUs (Intel Xeon), summing to 87 s.", "Our DFT code, r²SCAN single point, 19 runs: from 8 s (12 atoms, 225 k-points, spin-polarised, light settings) to 83 s (24 atoms, 120 k-points, spin-polarised, light settings) on 16 vCPUs, summing to 7.9 min.", "Our DFT code, r²SCAN relaxation (12 atoms, 240 k-points, 5 steps): 38 s on 16 vCPUs (Intel Xeon).", "Our DFT code, r²SCAN single point with band energies (12 atoms, 300 k-points, bands at 358 k-points): 44 s on 16 vCPUs (Intel Xeon).", "Our DFT code, r²SCAN single point with density of states (12 atoms, 135 k-points, 1,080-point k-mesh for the density of states): 28 s on 16 vCPUs (Intel Xeon).", "Our DFT code, r²SCAN+SOC single point with density of states (12 atoms, 135 k-points, 1,080-point k-mesh for the density of states): 94 s on 16 vCPUs (Intel Xeon).", "Together these used 3.1 vCPU-hours."]}}